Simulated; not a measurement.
{"formula": "Pt5CdP", "space_group": "P4/mmm", "property": "electric field gradients and quadrupole couplings", "method": {"name": "r²SCAN", "program": "dft", "known_error": "In our tests on 74 crystals, 83 quadrupole couplings of various elements lay typically 10% from the measured ones, and within 25% four times in five, though small ones can be far off."}, "notes": ["The gradients are for atoms at rest. Vzz is the tensor's principal value of largest size. A site's number counts its element's sites in the structure's order.", "Spin–orbit coupling is left out, which can move the gradients at and beside Pt. In our tests it moved some heavy elements' by next to nothing, and Bi's in Bi₂Se₃ by over half."], "caution": "Some of these results are doubtful; see the notes after them.", "values": {"sites": {"Pt1": {"Vzz_1e21_V_per_m2": null}, "Pt2": {"Vzz_1e21_V_per_m2": null}, "Cd": {"Vzz_1e21_V_per_m2": 1.53, "asymmetry": 0.0, "Vzz_axis": "along c"}, "P": {"Vzz_1e21_V_per_m2": 1.24, "asymmetry": 0.0}}}, "structure": {"cell": {"a": 3.935, "c": 7.1}, "sites": [["Pt", "1a", 0, 0, 0], ["Pt", "4i", 0, 0.5, 0.2989], ["Cd", "1c", 0.5, 0.5, 0], ["P", "1b", 0, 0, 0.5]], "relaxed_in": "r²SCAN", "starting_structure": "a calculated one from the Materials Project"}, "ground_state": {"method": "r²SCAN", "program": "dft", "energy_above_hull_meV_per_atom": 0, "magnetic_order": "none"}, "notes_on_the_results": {"notes": ["In 10²¹ V/m², Vzz comes out as −5.71 (asymmetry 0.00) at Pt1 and +0.43 (asymmetry 0.77) at Pt2. That isn't given as a value, since it's what is left of large parts that cancel, on which our codes have disagreed.", "At P, a coarser mesh of k-points may change the gradient by up to a quarter, or by 0.04 × 10²¹ V/m² where it is small."]}, "run_times": {"this_property": ["r²SCAN single point with electric field gradients (7 atoms, 3,584 k-points): 10 s on 16 vCPUs (AMD EPYC).", "r²SCAN single point with electric field gradients (7 atoms, 1,690 k-points): 17 s on 4 vCPUs (AMD EPYC).", "Together these used 3.8 vCPU-minutes."]}}